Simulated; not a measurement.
{"formula": "Rb2MgTe2", "space_group": "Ibam", "property": "relaxed structure and formation energy", "method": {"name": "r²SCAN+rVV10", "program": "dft"}, "notes": ["A learned potential took the relaxation's first steps, and DFT finished it. No distortion of lower symmetry was looked for, except any that an order of spins or orbitals brings, so the crystal may be unstable against one.", "The values with spin–orbit coupling rest on a further run, with no atom moved. All the others leave it out.", "The hull is built from a list of measured and predicted phases of these elements, in the same method. Most of those were relaxed by a learned potential and then loosely by DFT, which in a few left the potential's cell as it was.", "The formation energy is relative to bcc Rb, hcp Mg and trigonal Te.", "Our list of phases has no other structure of this formula, so none was compared.", "The gap in r²SCAN+rVV10 is typically 20 to 30% too narrow, by our tests."], "structure": {"cell": {"a": 7.701, "b": 14.654, "c": 7.117}, "sites": [["Rb", "8j", 0.1701, 0.355, 0], ["Mg", "4a", 0, 0, 0.25], ["Te", "8j", 0.1963, 0.1063, 0]], "relaxed_in": "r²SCAN+rVV10", "before_relaxation": {"source": "a calculated one, made by putting other elements into a structure from the Materials Project or the Crystallography Open Database and relaxing it with the learned potential PET-OMat", "space_group": "Ibam", "cell": {"a": 7.835, "b": 14.937, "c": 7.212}, "sites": [["Rb", "8j", 0.1705, 0.3557, 0], ["Mg", "4a", 0, 0, 0.25], ["Te", "8j", 0.1944, 0.1052, 0]]}}, "values": {"formation_energy_eV_per_atom": -1.246, "energy_above_hull_meV_per_atom": 0, "cohesive_energy_eV_per_atom": 2.94, "band_gap_eV": 2.78, "gap_is_direct": false, "least_direct_gap_eV": 3.0, "density_g_per_cm3": 3.73, "volume_Å3_per_atom": 40.16, "magnetic_order": "none", "formation_energy_with_spin_orbit_eV_per_atom": -1.239, "band_gap_with_spin_orbit_eV": 2.74, "least_direct_gap_with_spin_orbit_eV": 2.8, "dimensions_of_bonding": 3, "is_polar": false, "nearest_neighbours_Å": {"Mg–Te": 2.81, "Rb–Te": 3.65}, "neighbours": {"Rb": "6 Te at 3.65 to 4.09 Å and 2 Mg at 3.76 Å [RbTe₆ octahedron, uneven bonds, angles 66 to 104°]", "Mg": "4 Te at 2.81 Å [MgTe₄ tetrahedron, angles 101 to 115°]", "Te": "2 Mg at 2.81 Å (79° apart) and 6 Rb at 3.65 to 4.09 Å"}, "shortest_distances_of_other_pairs_Å": {"Mg–Mg": 3.56}, "lowest_mixture_of_other_formulas": [{"formula": "Rb6MgTe4", "space_group": "P6_3mc", "share_of_atoms": 0.55, "formation_energy_eV_per_atom": -1.24, "structure_is_from": "Alexandria"}, {"formula": "Rb2Mg3Te4", "space_group": "Ibam", "share_of_atoms": 0.45, "formation_energy_eV_per_atom": -1.181, "structure_is_by_analogy": true}], "energy_above_that_mixture_meV_per_atom": -33}, "notes_on_the_results": {"notes": ["Through its 4 Te, Mg shares edges with 2 Mg. That count leaves out Rb.", "The relaxed crystal is itself among the listed phases, one from Alexandria.", "No moments survive from a start with parallel spins.", "The band gap is indirect, from the zone-boundary point k = (0, 1, 0) to Γ. The least direct gap lies at Γ. Here k is in the reciprocal axes of the conventional cell."], "on_the_method": {"known_error": "On compounds with a large volume per atom in our tests, it missed measured formation enthalpies by 0.06 eV per atom and volumes by 1.7% on average. Its competing phases and elements may have used any of our builds. Put on one zero, their energies agreed within 0.13 meV per atom in nine of ten, but about one magnetic run in fifty ended in another state."}}, "run_times": {"relaxation_and_ground_state": ["The learned potential PET-MAD, first guess at the structure, which DFT may not use (10 atoms): 14 s on 4 vCPUs (AMD EPYC).", "r²SCAN+rVV10 single point, 2 runs (10 atoms): 11 s (16 k-points) and 19 s (32 k-points, spin-polarised) on 4 vCPUs (Intel Xeon).", "r²SCAN+rVV10 relaxation (10 atoms, 32 k-points, 5 steps): 25 s on 4 vCPUs (Intel Xeon).", "r²SCAN+rVV10 relaxation (10 atoms, 96 k-points, 2 steps): 4 s on 16 vCPUs (AMD EPYC).", "r²SCAN+rVV10 single point with band energies, 2 runs (10 atoms, 32 k-points): 24 s (bands at 8 k-points) and 25 s (bands at 30 k-points) on 4 vCPUs (Intel Xeon).", "r²SCAN+rVV10+SOC single point with band energies (10 atoms, 16 k-points, bands at 11 k-points): 5 s on 16 vCPUs (AMD EPYC).", "Together these used 10 vCPU-minutes."]}}